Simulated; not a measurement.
{"formula": "MgB2C2", "space_group": "Pnnm", "property": "surface energy and band edges", "of": {"face": "(1 1 0)", "termination": "B, with C at 0.69 Å and B at 1.79 Å beneath it as cut"}, "method": {"name": "r²SCAN on a slab, with HSE06 for the band edges that are marked so", "program": "dft", "known_error": "In our tests on ten faces, ionisation energies were on average 0.4 eV off in HSE06 and 0.8 in r²SCAN, and up to 1.1 and 1.7 too low (MgO), and seven faces' affinities 0.3 and 0.4 eV off on average, and up to 0.9 and 1.2; the surface energy is untested."}, "notes": ["The band edges are the crystal's own, and leave out the face's states in the gap.", "The cut isn't flat, but goes round some atoms.", "The slab is bare and stoichiometric. A learned potential (PET-OMat) chose its cut and starting positions, from which r²SCAN relaxed it, with its middle held. A reconstruction may have been missed.", "The remaining notes are on the crystal's structure and ground state.", "The gap in r²SCAN is typically 20 to 30% too narrow, by our tests."], "values": {"surface_energy_J_per_m2": 2.3, "ionisation_energy_eV": 3.77, "electron_affinity_eV": 2.19, "ionisation_energy_hse06_eV": 4.12, "electron_affinity_hse06_eV": 1.87, "gap_at_face_eV": 0.3, "filled_surface_states_above_valence_top_eV": 0.17, "empty_surface_states_below_conduction_bottom_eV": 1.12, "tensile_surface_stress_averaged_over_directions_N_per_m": 0.1, "outer_atoms_move_out_from_slab_middle_A": {"B": -0.14}}, "structure": {"cell": {"a": 4.617, "b": 7.204, "c": 2.766}, "sites": [["Mg", "2a", 0, 0, 0], ["B", "4g", 0.3817, 0.23, 0], ["C", "4g", 0.287, 0.7205, 0]], "relaxed_in": "r²SCAN", "starting_structure": "a calculated one from the Materials Project", "slab": {"atoms": 50, "thickness_A": 19.4, "surface_cell": {"a": 2.77, "b": 8.56, "gamma": 90.0}}}, "ground_state": {"method": "r²SCAN", "program": "dft", "energy_above_hull_meV_per_atom": 0, "magnetic_order": "none"}, "notes_on_the_results": {"notes": ["The cut breaks 8.5 B–C (1.57 Å) and 8.5 Mg–C (2.41 Å) bonds per nm², besides 16.9 Mg–B (2.45 Å) contacts, for the two new faces together."]}, "run_times": {"this_property": ["The learned potential PET-OMat, first guess at the structure, which DFT may not use (10 atoms): 10 s on 4 vCPUs (AMD EPYC).", "The learned potential PET-OMat, screening and relaxations of candidate slabs, 3 runs (at most 128 atoms): from 87 s (1 face) to 6.5 min (13 faces) on 16 vCPUs (AMD EPYC), summing to 9.7 min.", "r²SCAN relaxation in a fixed cell, 6 runs (cell with vacuum): from 21 s (40 atoms, 12 k-points, 4 steps) to 93 s (60 atoms, 12 k-points, 9 steps) on 16 vCPUs, summing to 5.6 min.", "r²SCAN single point, 6 runs (cell with vacuum): from 6 s (40 atoms, 15 k-points) to 35 s (60 atoms, 15 k-points) on 16 vCPUs (AMD EPYC), summing to 2.0 min.", "r²SCAN single point, 6 runs: from 5 s (10 atoms, 150 k-points) to 32 s (40 atoms, 12 k-points, cell with vacuum) on 4 vCPUs, summing to 2.0 min.", "r²SCAN single point with band energies, 3 runs (cell with vacuum): from 21 s (60 atoms, 15 k-points, bands at 22 k-points) to 40 s (50 atoms, 44 k-points, bands at 34 k-points) on 16 vCPUs (AMD EPYC), summing to 97 s.", "r²SCAN single point with band energies, 2 runs (10 atoms, 96 k-points, bands at 1 k-point): 2 to 3 s each on 4 vCPUs (AMD EPYC).", "HSE06 single point with band energies (10 atoms, 96 k-points, bands at 3 k-points): 18 s on 16 vCPUs (Intel Xeon).", "HSE06 single point, 3 runs (cell with vacuum): from 2.0 min (40 atoms, 6 k-points) to 4.1 min (40 atoms, 12 k-points) on 16 vCPUs (AMD EPYC), summing to 10 min.", "Together these used 8.0 vCPU-hours.", "These runs were for 3 cuts of its faces together."]}}